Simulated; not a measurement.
{"formula": "NH4La(SO4)2", "space_group": "P2_1/m", "property": "band gap under pressure", "method": {"name": "r²SCAN, from cells of slightly less and more volume with the shape and atoms relaxed, at 0 K", "program": "dft", "known_error": "In our tests of r²SCAN on nine mostly stiff crystals without moments, the gap's dE/d ln V was on average 1.0 eV from the measured one and its dE/dP 7 meV per GPa, though a soft crystal's error per GPa can be many times that."}, "notes": ["The remaining notes are on the crystal's structure and ground state.", "The gap in r²SCAN is typically 20 to 30% too narrow, by our tests."], "caution": "Some of these results are doubtful; see the notes after them.", "structure": {"cell": {"a": 7.118, "b": 5.442, "c": 9.283, "beta": 98.46}, "sites": [["N", "2e", 0.1899, 0.25, 0.2043], ["H", "2e", 0.182, 0.25, 0.3134], ["H", "2e", 0.3306, 0.25, 0.1886], ["H", "4f", 0.1221, 0.0982, 0.1571], ["La", "2e", 0.2992, 0.25, 0.726], ["S", "2e", 0.6943, 0.25, 0.0702], ["S", "2e", 0.7768, 0.25, 0.5675], ["O", "2e", 0.566, 0.25, 0.9316], ["O", "2e", 0.5866, 0.25, 0.1972], ["O", "2e", 0.5962, 0.25, 0.6276], ["O", "2e", 0.9364, 0.25, 0.6894], ["O", "4f", 0.1852, 0.5268, 0.9178], ["O", "4f", 0.2127, 0.5267, 0.521]], "relaxed_in": "r²SCAN", "starting_structure": "a calculated one from the Materials Project"}, "values": {"gap_slope_with_pressure_meV_per_GPa": 78.6, "gap_slope_with_log_volume_eV": -3.3, "least_direct_gap_slope_with_log_volume_eV": -3.38, "hydrostatic_bulk_modulus_GPa": 42.0}, "ground_state": {"method": "r²SCAN", "program": "dft", "energy_above_hull_meV_per_atom": 0, "band_gap_eV": 5.35, "magnetic_order": "none"}, "notes_on_the_results": {"notes": ["With 2% less and more volume (steps of 0.02 in ln V), and the shape and atoms relaxed, the pressure changes by +0.91 and −0.77 GPa, which is a bulk modulus of 42.0 GPa. Each 1% of volume changes a by 0.27%, b by 0.33% and c by 0.47%, and the angles too.", "The r²SCAN gap changes by +66 meV when squeezed and by −66 meV when stretched, so dE/d ln V is −3.30 eV and dE/dP is 78.6 meV per GPa.", "The least direct gap changes by +68 meV when squeezed and by −68 meV when stretched, so its dE/d ln V is −3.38 eV and its dE/dP is 80.5 meV per GPa.", "Its elastic constants didn't settle whether the structure is mechanically stable, and these results are for it with its symmetry kept."]}, "run_times": {"this_property": ["r²SCAN relaxation in a fixed cell, 9 runs (32 atoms, 120 k-points): from 15 s (1 step) to 48 s (9 steps) on 16 vCPUs (AMD EPYC), summing to 4.8 min.", "r²SCAN single point with band energies, 3 runs (32 atoms): from 10 s to 17 s (both of those: 36 k-points, bands at 52 k-points) on 16 vCPUs, summing to 38 s.", "Together these used 88 vCPU-minutes."]}}